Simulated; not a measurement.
{"defect": "a vacancy of C", "place": "1.1 Å into the 4H-SiC from interface 1, 4H-SiC(1-100) under SiO₂", "stack": "SiO₂ on 4H-SiC(1-100)", "series": ["the C vacancy in a stack of SiO₂ on 4H-SiC(1-100), by its depth at interface 1, 4H-SiC(1-100) under SiO₂"], "model": "The clean cell has 265 atoms and is 12.3 × 10.1 Å in the plane. It repeats 13 Å of 4H-SiC and 12 Å of amorphous SiO₂, with no vacuum. In the plane the 4H-SiC has r²SCAN's lattice constant (a = 3.078 Å). The film is one small, fully bonded network of about 2.2 g/cm³, which stands in for the glass. Interface 1 has seven Si–O, four C–Si and three C–O bonds to the film. Interface 2 has seven Si–O, five C–Si and two C–O bonds to the film. The cell is one of 48 networks that were annealed by switching bonds under a model of springs, with four H atoms on chosen sorts of site. The learned potential PET-MAD relaxed the lowest, and r²SCAN chose among eight for a low energy, a clean gap, a small field in the channel and a usual density. The cell was aged until 47 anneals and pushes with PET-MAD proposed nothing that r²SCAN put 0.01 eV lower. r²SCAN then relaxed its atoms and its period. A real interface has many local structures, and this is only one.", "method": "Plane-wave PAW DFT in our DFT code, with waves that fade out about a cutoff of 510 eV and end at 561, the one k-point (¼, ¼, ¼) and 0.01 eV of Gaussian smearing. The meta-GGA r²SCAN and the screened hybrid HSE06 each relaxed all the atoms, at a fixed lattice. The learned potential PET-MAD, which knows no charge, relaxed 86 starts near this site and proposed 30 forms. Rough neutral single points, and then the relaxed states' orbitals, suggested which charges could be stable with the Fermi level between about -1.6 and 4.7 eV on HSE06's scale below. No charge past ±4 was tried, nor past ±2 in a cell that differs from the clean one only by an O atom or an added H. r²SCAN relaxed the likeliest forms, and some that were built by rule, with the charge +4, +3, +2, +1, 0, −1, −2, −3 or −4. In each charge that it held, it also relaxed any new form among the lowest two that another learned potential found from those forms and 32 or more distortions. That search had two rounds, whose starts and forms are counted together, repeats included. The second had more and other distortions, and handed up to twice as many forms to r²SCAN. The search also started again from lower forms that other searches of this cell had reached. In the end each charge's Gaussian was moved across the layers from the defect's centre, by its fitted dipole over that charge and by 4 Å at most. The dipole was fitted again there, and that correction is the one used unless it gave a lower energy. The forms were then ranked again. HSE06 relaxed the lowest of them and further starts, with the charge +2, +1, 0, −1 or −2. Each charge's lowest state was then solved again, in every functional, with a free spin and a search for lower electronic states. A charge counts only if it stays at the defect. Its periodic images are removed by this study's own solution of Komsa and Pasquarello's model, with a Gaussian charge and a fitted dipole between layers of calculated permittivity, lined up at the far atoms. As a check, HSE06 relaxed each state again in a cell of twice the area, without that search. A layer's band edges are calculated apart, in the same functional on a k-mesh, and lined up by the potential at its inner atoms. They are the bulk material's, and lack a thin layer's confinement, though a monolayer's are those of the lone sheet. A crystal's have r²SCAN's shift from spin–orbit coupling, which nothing else has, and a glass's lie in the tails of its bands. No energy has vibrations or temperature.", "known_errors": "Against 10 measured levels of dangling bonds at Si and SiC under SiO₂, HSE06 was 0.58 eV off on average (28% of the gap). That failed our check, as it did no better between like cases than predicting no change. On Si its +1/0 levels were on average 0.31 eV too low (28%), and its 0/−1 levels 0.13 eV too high (12%). On SiC those of a C adatom over a second-layer C, which may not be the measured centre, were 2.01 eV too high (62%). On the hollow site, which was tried afterwards, its +1/0 level was 0.43 eV too low (13%), and its 0/−1 level 0.92 eV too high (28%). Against 46 measured levels of main-group defects in bulk crystals, placed in the middle of such stacks' channels, HSE06 gave a value for 43, and was 0.13 eV off on average (7% of the gap). That missed our marks, but beat predicting no change between like cases. Against 24 measured levels of transition metals placed likewise, HSE06 was 0.18 eV off on average (13% of the gap). That passed our check. Against 9 measured levels in insulators, which are less surely assigned, HSE06 gave a value for 7, and was 0.54 eV off on average (8% of the insulator's calculated gap), mostly too low. That missed our marks, but beat predicting no change between like cases. Against 36 measured valence offsets at insulators, HSE06 was 0.73 eV off on average (36% of their size), mostly too low. That missed our marks, but beat predicting no change between like cases. HSE06's isotropic hyperfine couplings were a median of 22% from 9 measured ones. That missed our marks, but beat predicting no change between like cases. A 4×4 k-mesh moved r²SCAN's formation energies of seven defects by up to 0.03 eV (about 1%) in a stack on Si that is 12 Å wide, and a Si vacancy's by 0.18 eV (about 5%) in one of 11 Å. The search for forms had one round unless the method says two, and it can miss a lower one, above all in a glass. After one round, a harder search put some charge over 0.1 eV lower in r²SCAN in 18 of 70 random defects, by 0.55 eV on average (19% of those formation energies) and up to 1.3. After two, a third round did so in 8 of 50 others, by 0.47 eV on average (23% of those formation energies) and up to 1.0. A state with fewer than two unpaired electrons had our DFT code's light search for lower electronic states, and its standard one lowered none of 180 such states. In 139 defects, VASP's r²SCAN levels on the same structures differed by 0.02 eV on average (0.8% of the first layer's HSE06 gap).", "notes": ["In r²SCAN charge +1 lies 1.08 eV lower, by its relaxation alone, once the defect has moved to a site nearby, which isn't counted here.", "In HSE06's charge +2 and +1 a neighbouring O has moved into the vacant site and left its own, which makes another defect. So a level between such a charge and another joins two different defects.", "In HSE06 these atoms have left their sites in the clean stack, by up to 1.9 Å: in charge 0 and −1, C155. The energies and levels of such a charge include that rearrangement.", "At a level outside the gap of 4H-SiC, one of the two charges would in time give its carrier to those bands. It stays at the defect here, since this thin cell's gap is wider or its own atoms hold it."], "conventions": "Edges, levels and orbitals count from each functional's own valence edge of 4H-SiC, where that layer comes nearest to the defect. A formation energy has the Fermi level there, and exchanges atoms with graphite. A solid element has its r²SCAN structure, a dense k-mesh, and no spin unless it's Cr, Mn, Fe, Co or Ni. Atoms keep their numbers in the clean stack. The near atoms' places count from the defect's centre, with z across the layers. Each is at its periodic image nearest that, so a bond may cross the cell's edge. An IAO charge is an atom's charge in our DFT code's intrinsic atomic orbitals. A distortion includes any shift of whole layers against each other, which so small a cell can exaggerate.", "the_site_in_the_clean_stack_in_HSE06": {"atoms": [{"atom": "C143", "bonds_angstrom": ["Si 1.860", "Si 1.872", "Si 1.893", "Si 1.894"], "bond_angles_degrees": [103.9, 104.8, 107.7, 108.4, 114.6, 117.7], "iao_charge": -1.12}], "distances_between_its_neighbours_angstrom": [2.94, 2.97, 3.05, 3.06, 3.17, 3.21]}, "band_edges_eV": {"HSE06": {"4H-SiC": {"valence": 0.0, "conduction": 3.13}, "amorphous SiO₂": {"valence": -2.15, "conduction": 5.32}}, "HISS": {"4H-SiC": {"valence": 0.0, "conduction": 3.67}, "amorphous SiO₂": {"valence": -2.48, "conduction": 6.06}}, "TASK": {"4H-SiC": {"valence": 0.0, "conduction": 2.96}, "amorphous SiO₂": {"valence": -1.96, "conduction": 6.54}}, "r²SCAN": {"4H-SiC": {"valence": 0.0, "conduction": 2.6}, "amorphous SiO₂": {"valence": -1.73, "conduction": 4.64}}, "G₀W₀ from HSE06, in the bulk crystal, on HSE06's scale, with no like correction to the defect's levels": {"known_error": "G₀W₀'s edges aren't shown to be better than the hybrids'. It has no vertex terms or vibrations, its gap of Si is 1.41 eV, or 26% over the 1.12 measured at room temperature, and a start from r²SCAN made seven crystals' gaps 6 to 15% narrower.", "4H-SiC": {"valence": -0.68, "conduction": 3.01}}}, "lowest held charges as the Fermi level rises through the gap of 4H-SiC": {"HSE06": ["+2", "0"], "HISS": ["+2", "0"], "TASK": ["+2", "0"], "r²SCAN": ["+2", "0"]}, "charge_transition_levels": [{"charges": "+2/+1", "eV": {"HSE06": 2.74, "HISS": 3.12, "TASK": 2.62, "r²SCAN": 2.29}, "against 4H-SiC": {"in the gap": ["HSE06", "HISS", "TASK", "r²SCAN"]}, "in_HSE06": {"both_charges_can_be_the_lowest": false, "mass_weighted_distortion_angstrom_root_u": 2.6, "note": "The two charges differ in their bonds, so the distortion and any relaxation energy include that rebonding, which may have a barrier.", "from the edges of 4H-SiC, eV": {"over_valence": 2.74, "under_conduction": 0.4}, "from the edges of amorphous SiO₂, eV": {"over_valence": 4.89, "under_conduction": 2.58}, "at the fixed atoms of charge +2": {"vertical_level_eV": 3.1, "relaxation_energy_eV": 0.37}, "at the fixed atoms of charge +1": {"vertical_level_eV": 1.79, "relaxation_energy_eV": 0.95}, "eV in a cell of twice the area": 2.72}}, {"charges": "+2/0", "eV": {"HSE06": 2.46, "HISS": 2.85, "TASK": 2.31, "r²SCAN": 2.15}, "against 4H-SiC": {"in the gap": ["HSE06", "HISS", "TASK", "r²SCAN"]}, "in_HSE06": {"both_charges_can_be_the_lowest": true, "mass_weighted_distortion_angstrom_root_u": 20.1, "note": "The two charges differ in their bonds, so the distortion and any relaxation energy include that rebonding, which may have a barrier.", "from the edges of 4H-SiC, eV": {"over_valence": 2.46, "under_conduction": 0.67}, "from the edges of amorphous SiO₂, eV": {"over_valence": 4.61, "under_conduction": 2.86}, "eV in a cell of twice the area": 2.38}}, {"charges": "+1/0", "eV": {"HSE06": 2.19, "HISS": 2.59, "TASK": 2.0, "r²SCAN": 2.0}, "against 4H-SiC": {"in the gap": ["HSE06", "HISS", "TASK", "r²SCAN"]}, "in_HSE06": {"both_charges_can_be_the_lowest": false, "mass_weighted_distortion_angstrom_root_u": 19.4, "note": "The two charges differ in their bonds, so the distortion and any relaxation energy include that rebonding, which may have a barrier.", "from the edges of 4H-SiC, eV": {"over_valence": 2.19, "under_conduction": 0.95}, "from the edges of amorphous SiO₂, eV": {"over_valence": 4.34, "under_conduction": 3.14}, "at the fixed atoms of charge 0": {"vertical_level_eV": 0.0, "relaxation_energy_eV": 2.18}, "eV in a cell of twice the area": 2.04}}, {"charges": "0/−1", "eV": {"HSE06": 3.39, "HISS": 3.89, "TASK": 3.18, "r²SCAN": 2.9}, "against 4H-SiC": {"over the conduction edge": ["HSE06", "HISS", "TASK", "r²SCAN"]}, "in_HSE06": {"both_charges_can_be_the_lowest": false, "mass_weighted_distortion_angstrom_root_u": 1.3, "from the edges of 4H-SiC, eV": {"over_valence": 3.39, "under_conduction": -0.26}, "from the edges of amorphous SiO₂, eV": {"over_valence": 5.54, "under_conduction": 1.93}, "at the fixed atoms of charge 0": {"vertical_level_eV": 3.67, "relaxation_energy_eV": 0.28}, "at the fixed atoms of charge −1": {"vertical_level_eV": 2.93, "relaxation_energy_eV": 0.47}, "eV in a cell of twice the area": 3.44}}, {"charges": "0/−2", "eV": {"HSE06": 3.31, "HISS": 3.82, "TASK": 3.22, "r²SCAN": 2.91}, "against 4H-SiC": {"over the conduction edge": ["HSE06", "HISS", "TASK", "r²SCAN"]}, "in_HSE06": {"both_charges_can_be_the_lowest": true, "mass_weighted_distortion_angstrom_root_u": 14.0, "note": "The two charges differ in their bonds, so the distortion and any relaxation energy include that rebonding, which may have a barrier.", "from the edges of 4H-SiC, eV": {"over_valence": 3.31, "under_conduction": -0.18}, "from the edges of amorphous SiO₂, eV": {"over_valence": 5.46, "under_conduction": 2.01}, "eV in a cell of twice the area": 3.31}}, {"charges": "−1/−2", "eV": {"HSE06": 3.23, "HISS": 3.75, "TASK": 3.26, "r²SCAN": 2.92}, "against 4H-SiC": {"over the conduction edge": ["HSE06", "HISS", "TASK", "r²SCAN"]}, "in_HSE06": {"both_charges_can_be_the_lowest": false, "mass_weighted_distortion_angstrom_root_u": 13.6, "note": "The two charges differ in their bonds, so the distortion and any relaxation energy include that rebonding, which may have a barrier.", "from the edges of 4H-SiC, eV": {"over_valence": 3.23, "under_conduction": -0.1}, "from the edges of amorphous SiO₂, eV": {"over_valence": 5.38, "under_conduction": 2.09}, "at the fixed atoms of charge −2": {"vertical_level_eV": 2.51, "relaxation_energy_eV": 0.72}, "eV in a cell of twice the area": 3.19}}], "U = E(q+1) + E(q−1) − 2E(q), in eV, by q": {"+1": {"HSE06": -0.55, "HISS": -0.53, "TASK": -0.62, "r²SCAN": -0.29}, "0": {"HSE06": 1.21, "HISS": 1.3, "TASK": 1.18, "r²SCAN": 0.9}, "−1": {"HSE06": -0.16, "HISS": -0.14, "TASK": 0.08, "r²SCAN": 0.02}}, "charge_states": [{"charge": "+2", "formation_energy_eV": {"HSE06": -1.55, "HISS": -2.07, "r²SCAN": -0.9}, "in_HSE06": {"net_spin_moment_mu_B": 0, "atoms": [{"atom": "Si169", "bonds_angstrom": {"O249": 1.575, "O215": 1.583, "O230": 1.635, "O242": 1.813}, "bond_angles_degrees": [92.4, 98.9, 101.4, 114.1, 118.8, 132.5], "iao_charge": 1.81, "iao_charge_in_the_clean_stack": 1.65}, {"atom": "Si129", "bonds_angstrom": {"O200": 1.838, "C107": 1.854, "C130": 1.873, "C138": 1.898}, "bond_angles_degrees": [98.0, 108.6, 111.4, 111.7, 112.1, 114.8], "iao_charge": 1.2, "iao_charge_in_the_clean_stack": 1.04}, {"atom": "Si141", "bonds_angstrom": {"C124": 1.768, "C156": 1.836, "O200": 1.854, "C155": 1.854}, "bond_angles_degrees": [96.7, 104.3, 105.0, 108.6, 117.4, 122.9], "iao_charge": 1.2, "iao_charge_in_the_clean_stack": 1.06}, {"atom": "Si131", "bonds_angstrom": {"O200": 1.866, "C133": 1.875, "C108": 1.878, "C144": 1.881}, "bond_angles_degrees": [96.1, 110.1, 111.1, 111.4, 111.9, 115.3], "iao_charge": 1.21, "iao_charge_in_the_clean_stack": 1.06}, {"atom": "C155", "bonds_angstrom": {"Si141": 1.854, "Si137": 1.947, "Si153": 1.986, "Si180": 2.062}, "bond_angles_degrees": [75.4, 103.4, 105.9, 106.1, 113.0, 141.8], "iao_charge": -1.05, "iao_charge_in_the_clean_stack": -0.59}, {"atom": "O200", "bonds_angstrom": {"Si129": 1.838, "Si141": 1.854, "Si131": 1.866}, "bond_angles_degrees": [113.4, 114.2, 120.3], "iao_charge": -0.79, "iao_charge_in_the_clean_stack": -0.66}, {"atom": "Si180", "bonds_angstrom": {"O211": 1.593, "O230": 1.701, "C156": 1.902, "C155": 2.062}, "bond_angles_degrees": [88.0, 105.7, 109.8, 111.9, 115.0, 126.1], "iao_charge": 1.48, "iao_charge_in_the_clean_stack": 1.63}], "distances_across_the_defect_angstrom": {"Si129–Si141": 3.1, "Si141–Si131": 3.11, "Si129–Si131": 3.21, "Si169–Si129": 3.77, "Si169–Si131": 3.97, "Si169–Si141": 4.36}, "new_bonds_angstrom": {"Si129–O200": 1.84, "Si131–O200": 1.87, "Si141–O200": 1.85, "C155–Si180": 2.06, "Si169–O242": 1.81}, "broken_bonds_angstrom": {"C155–O200": 2.94, "Si180–O200": 2.91}, "largest_move_of_a_host_atom_angstrom": {"within 5 Å": 3.29, "beyond": 0.59}, "localised_orbitals": [{"eV": 2.85, "spin": "both", "filling": 0.0, "share_on_the_near_atoms": 0.45, "largest_shares": {"Si131": 0.09, "Si129": 0.08, "O200": 0.06, "Si141": 0.05}}], "included_correction_for_periodic_images_eV": 0.58, "near_atoms_angstrom": {"O200": [0.03, -0.04, -0.27], "Si129": [-1.55, 0.7, -0.85], "Si141": [0.03, -1.9, -0.23], "Si131": [1.66, 0.68, -0.81], "O230": [0.61, -0.01, 2.5], "Si180": [0.28, -1.64, 2.14], "C155": [-1.28, -2.34, 1.0], "O215": [0.14, 2.45, 1.47], "C156": [1.47, -2.33, 0.83], "Si169": [-0.21, 1.41, 2.61], "C107": [-1.52, 0.05, -2.58], "C138": [-3.01, 0.11, 0.2], "C108": [1.59, 0.05, -2.58], "C130": [-1.49, 2.57, -0.8], "C133": [1.61, 2.56, -0.79], "C124": [0.03, -2.5, -1.89], "C144": [3.18, 0.02, 0.09], "Si145": [0.07, 3.2, 0.01], "O249": [-1.68, 0.83, 2.68], "Si137": [-2.98, -1.79, 0.22], "O211": [0.31, -2.4, 3.54], "Si153": [-1.4, -4.33, 0.98], "O242": [-0.27, 2.7, 3.88]}}, "change of HSE06's formation energy in a cell of twice the area, eV": 0.12, "higher_forms_without_the_electronic_search": {"r²SCAN": [{"eV_higher": 2.74, "net_spin_moment_mu_B": 0, "new_bonds_angstrom": {"Si169–O242": 1.79}}, {"eV_higher": 3.49, "net_spin_moment_mu_B": 0}]}}, {"charge": "+1", "formation_energy_eV": {"HSE06": 1.19, "HISS": 1.05, "r²SCAN": 1.39}, "in_HSE06": {"net_spin_moment_mu_B": 1, "atoms": [{"atom": "Si169", "bonds_angstrom": {"O249": 1.573, "O215": 1.579, "O230": 1.625, "O242": 1.838}, "bond_angles_degrees": [91.8, 99.8, 100.5, 116.6, 119.8, 129.3], "iao_charge": 1.81, "iao_charge_in_the_clean_stack": 1.65}, {"atom": "Si129", "bonds_angstrom": {"O200": 1.677, "C107": 1.868, "C138": 1.89, "C130": 1.898}, "bond_angles_degrees": [101.0, 103.5, 109.0, 109.5, 116.8, 117.2], "iao_charge": 1.23, "iao_charge_in_the_clean_stack": 1.04}, {"atom": "Si141", "bonds_angstrom": {"O200": 1.696, "C124": 1.779, "C156": 1.862, "C155": 1.868}, "bond_angles_degrees": [96.0, 98.9, 109.7, 112.5, 113.8, 123.9], "iao_charge": 1.23, "iao_charge_in_the_clean_stack": 1.06}, {"atom": "Si131", "bonds_angstrom": {"C144": 1.865, "C133": 1.869, "C108": 1.903}, "bond_angles_degrees": [111.0, 114.7, 117.7], "iao_charge": 0.8, "iao_charge_in_the_clean_stack": 1.06}, {"atom": "C155", "bonds_angstrom": {"Si141": 1.868, "Si153": 1.934, "Si137": 1.953, "Si180": 2.067}, "bond_angles_degrees": [74.3, 102.1, 105.7, 107.5, 114.5, 138.9], "iao_charge": -1.05, "iao_charge_in_the_clean_stack": -0.59}, {"atom": "O200", "bonds_angstrom": {"Si129": 1.677, "Si141": 1.696}, "bond_angles_degrees": [127.7], "iao_charge": -0.87, "iao_charge_in_the_clean_stack": -0.66}, {"atom": "Si180", "bonds_angstrom": {"O211": 1.6, "O230": 1.708, "C156": 1.886, "C155": 2.067}, "bond_angles_degrees": [88.9, 103.8, 108.5, 111.6, 115.5, 128.8], "iao_charge": 1.48, "iao_charge_in_the_clean_stack": 1.63}], "distances_across_the_defect_angstrom": {"Si129–Si141": 3.03, "Si141–Si131": 3.31, "Si129–Si131": 3.45, "Si169–Si129": 3.74, "Si169–Si131": 4.01, "Si169–Si141": 4.28}, "new_bonds_angstrom": {"Si129–O200": 1.68, "Si141–O200": 1.7, "C155–Si180": 2.07, "Si169–O242": 1.84}, "broken_bonds_angstrom": {"C155–O200": 2.71, "Si180–O200": 2.78}, "largest_move_of_a_host_atom_angstrom": {"within 5 Å": 3.01, "beyond": 0.62}, "hirshfeld_spins": {"Si131": 0.39, "O200": 0.08}, "hyperfine_couplings_MHz": [{"atom": "Si131", "isotope": "Si-29", "isotropic": -421.3, "principal_values": [-555.2, -355.1, -353.7]}, {"atom": "O200", "isotope": "O-17", "isotropic": -156.4, "principal_values": [-172.7, -148.3, -148.1]}, {"atom": "Si100", "isotope": "Si-29", "isotropic": -29.7, "principal_values": [-33.1, -28.5, -27.6]}, {"atom": "Si132", "isotope": "Si-29", "isotropic": -19.0, "principal_values": [-23.4, -17.8, -15.9]}], "localised_orbitals": [{"eV": 2.03, "spin": "up", "filling": 1.0, "share_on_the_near_atoms": 0.62, "largest_shares": {"Si131": 0.35, "O200": 0.09, "C144": 0.07}}, {"eV": 3.27, "spin": "down", "filling": 0.0, "share_on_the_near_atoms": 0.4, "largest_shares": {"Si131": 0.17, "O200": 0.05, "Si132": 0.03, "Si100": 0.03}}], "included_correction_for_periodic_images_eV": 0.22, "near_atoms_angstrom": {"O200": [-0.33, -0.21, -0.16], "Si141": [-0.06, -1.88, -0.22], "Si129": [-1.61, 0.65, -0.83], "Si131": [1.84, 0.76, -0.83], "O230": [0.59, -0.04, 2.53], "Si180": [0.25, -1.66, 2.13], "C156": [1.43, -2.31, 0.81], "O215": [0.18, 2.44, 1.47], "Si169": [-0.22, 1.37, 2.56], "C155": [-1.33, -2.42, 1.04], "C107": [-1.55, 0.05, -2.6], "C108": [1.6, 0.06, -2.58], "C130": [-1.5, 2.54, -0.79], "C138": [-3.1, 0.1, 0.2], "C124": [0.01, -2.5, -1.88], "Si145": [0.08, 3.18, -0.01], "C133": [1.65, 2.62, -0.81], "O249": [-1.69, 0.83, 2.63], "C144": [3.27, 0.02, 0.11], "Si137": [-3.0, -1.8, 0.24], "O211": [0.31, -2.42, 3.54], "Si153": [-1.41, -4.36, 0.99], "O242": [-0.27, 2.65, 3.88]}}, "change of HSE06's formation energy in a cell of twice the area, eV": 0.11, "higher_forms_without_the_electronic_search": {"r²SCAN": [{"eV_higher": 1.62, "net_spin_moment_mu_B": 1, "new_bonds_angstrom": {"Si169–O242": 1.8}}, {"eV_higher": 1.74, "net_spin_moment_mu_B": 1, "new_bonds_angstrom": {"Si129–Si169": 2.6}}, {"eV_higher": 1.94, "net_spin_moment_mu_B": 1}, {"eV_higher": 2.12, "net_spin_moment_mu_B": 1, "new_bonds_angstrom": {"Si129–O230": 1.82, "Si131–O230": 1.82, "Si169–Si180": 2.44}, "broken_bonds_angstrom": {"Si180–O230": 3.1}}]}}, {"charge": "0", "formation_energy_eV": {"HSE06": 3.37, "HISS": 3.64, "r²SCAN": 3.39}, "in_HSE06": {"net_spin_moment_mu_B": 0, "atoms": [{"atom": "Si169", "bonds_angstrom": {"O249": 1.599, "O230": 1.613, "O215": 1.646, "C155": 1.874}, "bond_angles_degrees": [100.8, 106.4, 106.9, 109.3, 114.9, 118.2], "iao_charge": 1.64, "iao_charge_in_the_clean_stack": 1.65}, {"atom": "Si129", "bonds_angstrom": {"C107": 1.893, "C155": 1.899, "C130": 1.9, "C138": 1.901}, "bond_angles_degrees": [81.0, 106.8, 106.9, 107.1, 123.2, 132.0], "iao_charge": 1.02, "iao_charge_in_the_clean_stack": 1.04}, {"atom": "Si141", "bonds_angstrom": {"C155": 1.814, "C124": 1.839, "C156": 1.898, "Si131": 2.441}, "bond_angles_degrees": [101.5, 102.9, 105.9, 112.0, 112.1, 122.0], "iao_charge": 0.82, "iao_charge_in_the_clean_stack": 1.06}, {"atom": "Si131", "bonds_angstrom": {"C144": 1.862, "C108": 1.911, "C133": 1.947, "Si141": 2.441}, "bond_angles_degrees": [88.1, 96.7, 104.7, 109.2, 115.5, 141.7], "iao_charge": 0.73, "iao_charge_in_the_clean_stack": 1.06}, {"atom": "Si153", "bonds_angstrom": {"O257": 1.607, "O200": 1.666, "C147": 1.855, "C140": 1.927}, "bond_angles_degrees": [104.2, 105.2, 106.5, 107.7, 109.4, 122.4], "iao_charge": 1.46, "iao_charge_in_the_clean_stack": 1.29}, {"atom": "C155", "bonds_angstrom": {"Si141": 1.814, "Si169": 1.874, "Si129": 1.899, "Si137": 1.996}, "bond_angles_degrees": [84.7, 96.4, 104.8, 112.0, 124.9, 125.9], "iao_charge": -1.06, "iao_charge_in_the_clean_stack": -0.59}, {"atom": "O200", "bonds_angstrom": {"Si153": 1.666, "Si180": 1.687}, "bond_angles_degrees": [137.8], "iao_charge": -0.9, "iao_charge_in_the_clean_stack": -0.66}], "distances_across_the_defect_angstrom": {"Si141–Si131": 2.44, "Si169–Si129": 2.81, "Si169–Si141": 2.92, "Si129–Si141": 3.08, "Si169–Si131": 3.41, "Si129–Si131": 3.52}, "new_bonds_angstrom": {"Si129–C155": 1.9, "Si131–Si141": 2.44, "Si153–O200": 1.67, "C155–Si169": 1.87}, "broken_bonds_angstrom": {"Si153–C155": 3.94, "C155–O200": 2.77}, "largest_move_of_a_host_atom_angstrom": {"within 5 Å": 1.87, "beyond": 0.64}, "localised_orbitals": [{"eV": 0.22, "spin": "both", "filling": 1.0, "share_on_the_near_atoms": 0.56, "largest_shares": {"Si131": 0.12, "Si141": 0.11, "C144": 0.09, "C155": 0.09}}, {"eV": 3.55, "spin": "both", "filling": 0.0, "share_on_the_near_atoms": 0.39, "largest_shares": {"Si131": 0.1, "Si141": 0.06, "Si129": 0.06, "Si137": 0.03}}], "included_correction_for_periodic_images_eV": 0.0, "near_atoms_angstrom": {"C155": [-1.15, -0.76, 0.31], "Si141": [0.37, -1.5, -0.34], "Si169": [-0.58, 0.36, 1.7], "Si131": [1.71, 0.48, -0.82], "Si129": [-1.8, 0.62, -0.81], "O215": [0.08, 1.82, 1.31], "O230": [0.41, -0.63, 2.51], "Si145": [0.05, 2.93, 0.05], "C107": [-1.55, 0.04, -2.6], "C133": [1.62, 2.43, -0.81], "C130": [-1.55, 2.51, -0.8], "C156": [1.54, -2.53, 0.75], "C124": [0.07, -2.51, -1.84], "C108": [1.62, 0.01, -2.67], "Si180": [0.47, -2.25, 2.2], "C144": [3.25, -0.06, 0.07], "O249": [-1.86, 0.67, 2.61], "Si137": [-2.97, -1.54, 0.12], "C138": [-3.39, 0.27, 0.18], "O200": [-0.92, -3.11, 1.76], "C147": [0.09, 4.88, 0.07], "Si153": [-1.3, -4.6, 1.14], "O257": [-1.29, 4.5, 2.42], "C140": [-2.95, -4.95, 0.2]}}, "change of HSE06's formation energy in a cell of twice the area, eV": -0.04, "higher_forms_without_the_electronic_search": {"HSE06": [{"eV_higher": 0.48, "net_spin_moment_mu_B": 0, "new_bonds_angstrom": {"Si129–Si169": 2.45}}, {"eV_higher": 0.65, "net_spin_moment_mu_B": 0, "new_bonds_angstrom": {"Si129–O200": 1.68, "Si131–Si132": 2.36, "Si141–O200": 1.69, "C155–Si180": 2.05, "Si169–O242": 1.86}, "broken_bonds_angstrom": {"C155–O200": 2.74, "Si180–O200": 2.79}}], "r²SCAN": [{"eV_higher": 0.42, "net_spin_moment_mu_B": 0, "new_bonds_angstrom": {"Si129–O200": 1.68, "Si131–Si132": 2.36, "Si141–O200": 1.69, "C155–Si180": 2.06, "Si169–O242": 1.86}, "broken_bonds_angstrom": {"C155–O200": 2.75, "Si180–O200": 2.8}}, {"eV_higher": 0.57, "net_spin_moment_mu_B": 0, "new_bonds_angstrom": {"Si129–Si169": 2.46}}, {"eV_higher": 0.73, "net_spin_moment_mu_B": 0, "new_bonds_angstrom": {"Si131–Si169": 2.47}}, {"eV_higher": 1.41, "net_spin_moment_mu_B": 0, "new_bonds_angstrom": {"Si129–Si141": 2.5, "Si169–O242": 1.82}}]}}, {"charge": "−1", "formation_energy_eV": {"HSE06": 6.77, "HISS": 7.53, "r²SCAN": 6.3}, "in_HSE06": {"net_spin_moment_mu_B": 1, "atoms": [{"atom": "Si169", "bonds_angstrom": {"O249": 1.608, "O230": 1.618, "O215": 1.652, "C155": 1.885}, "bond_angles_degrees": [100.3, 104.6, 106.1, 107.7, 115.3, 122.0], "iao_charge": 1.62, "iao_charge_in_the_clean_stack": 1.65}, {"atom": "Si129", "bonds_angstrom": {"C107": 1.893, "C155": 1.906, "C130": 1.909, "C138": 1.943}, "bond_angles_degrees": [80.1, 104.0, 107.8, 107.8, 119.9, 135.6], "iao_charge": 0.96, "iao_charge_in_the_clean_stack": 1.04}, {"atom": "Si141", "bonds_angstrom": {"C155": 1.831, "C124": 1.843, "C156": 1.901, "Si131": 2.406}, "bond_angles_degrees": [98.5, 106.1, 108.2, 110.4, 113.5, 120.0], "iao_charge": 0.74, "iao_charge_in_the_clean_stack": 1.06}, {"atom": "Si131", "bonds_angstrom": {"C144": 1.909, "C108": 1.922, "C133": 1.981, "Si141": 2.406}, "bond_angles_degrees": [88.6, 95.4, 104.3, 105.1, 112.7, 148.7], "iao_charge": 0.61, "iao_charge_in_the_clean_stack": 1.06}, {"atom": "Si153", "bonds_angstrom": {"O257": 1.612, "O200": 1.663, "C147": 1.851, "C140": 1.927}, "bond_angles_degrees": [103.2, 105.3, 106.0, 107.8, 110.5, 122.7], "iao_charge": 1.46, "iao_charge_in_the_clean_stack": 1.29}, {"atom": "C155", "bonds_angstrom": {"Si141": 1.831, "Si169": 1.885, "Si129": 1.906, "Si137": 1.981}, "bond_angles_degrees": [86.2, 93.4, 104.7, 110.0, 125.8, 126.3], "iao_charge": -1.05, "iao_charge_in_the_clean_stack": -0.59}, {"atom": "O200", "bonds_angstrom": {"Si153": 1.663, "Si180": 1.683}, "bond_angles_degrees": [137.3], "iao_charge": -0.9, "iao_charge_in_the_clean_stack": -0.66}], "distances_across_the_defect_angstrom": {"Si141–Si131": 2.41, "Si169–Si129": 2.76, "Si169–Si141": 2.94, "Si129–Si141": 3.06, "Si169–Si131": 3.29, "Si129–Si131": 3.32}, "new_bonds_angstrom": {"Si129–C155": 1.91, "Si131–Si141": 2.41, "Si153–O200": 1.66, "C155–Si169": 1.88}, "broken_bonds_angstrom": {"Si153–C155": 3.89, "C155–O200": 2.76}, "largest_move_of_a_host_atom_angstrom": {"within 5 Å": 1.83, "beyond": 0.66}, "hirshfeld_spins": {"Si131": 0.17, "Si141": 0.1, "Si129": 0.08, "C133": 0.05}, "hyperfine_couplings_MHz": [{"atom": "Si131", "isotope": "Si-29", "isotropic": -121.6, "principal_values": [-151.2, -110.1, -103.7]}, {"atom": "Si141", "isotope": "Si-29", "isotropic": -121.5, "principal_values": [-149.1, -108.0, -107.3]}, {"atom": "C133", "isotope": "C-13", "isotropic": 72.0, "principal_values": [67.9, 68.3, 79.8]}, {"atom": "Si129", "isotope": "Si-29", "isotropic": -7.3, "principal_values": [-18.7, -1.8, -1.4]}], "localised_orbitals": [{"eV": 0.69, "spin": "up", "filling": 1.0, "share_on_the_near_atoms": 0.57, "largest_shares": {"Si131": 0.12, "Si141": 0.11, "C144": 0.1, "C155": 0.09}}, {"eV": 0.83, "spin": "down", "filling": 1.0, "share_on_the_near_atoms": 0.62, "largest_shares": {"Si131": 0.15, "Si141": 0.13, "C144": 0.1, "C155": 0.1}}, {"eV": 3.16, "spin": "up", "filling": 1.0, "share_on_the_near_atoms": 0.61, "largest_shares": {"Si131": 0.17, "Si141": 0.11, "Si129": 0.07, "C133": 0.06}}], "included_correction_for_periodic_images_eV": 0.09, "near_atoms_angstrom": {"C155": [-1.13, -0.82, 0.31], "Si141": [0.41, -1.55, -0.36], "Si169": [-0.55, 0.35, 1.67], "Si131": [1.61, 0.48, -0.82], "Si129": [-1.71, 0.61, -0.82], "O215": [0.07, 1.85, 1.33], "O230": [0.44, -0.63, 2.5], "Si145": [0.07, 2.92, 0.04], "C107": [-1.55, 0.03, -2.62], "C130": [-1.55, 2.51, -0.81], "C133": [1.65, 2.46, -0.82], "C156": [1.54, -2.58, 0.78], "C108": [1.61, 0.01, -2.68], "C124": [0.05, -2.55, -1.87], "Si180": [0.47, -2.26, 2.19], "C144": [3.21, -0.04, 0.08], "O249": [-1.84, 0.64, 2.59], "Si137": [-2.96, -1.55, 0.11], "C138": [-3.35, 0.27, 0.16], "O200": [-0.92, -3.13, 1.8], "C147": [0.09, 4.87, 0.07], "Si153": [-1.29, -4.61, 1.14], "O257": [-1.3, 4.49, 2.42], "C140": [-2.95, -4.95, 0.21]}}, "change of HSE06's formation energy in a cell of twice the area, eV": 0.01, "higher_forms_without_the_electronic_search": {"HSE06": [{"eV_higher": 0.07, "net_spin_moment_mu_B": 1, "new_bonds_angstrom": {"Si129–Si169": 2.38}}], "r²SCAN": [{"eV_higher": 0.17, "net_spin_moment_mu_B": 1, "new_bonds_angstrom": {"Si129–Si169": 2.39}}, {"eV_higher": 0.41, "net_spin_moment_mu_B": 1, "new_bonds_angstrom": {"Si129–Si169": 2.62, "Si131–Si169": 2.49}}, {"eV_higher": 1.34, "net_spin_moment_mu_B": 1, "new_bonds_angstrom": {"Si131–Si141": 2.5}}]}}, {"charge": "−2", "formation_energy_eV": {"HSE06": 10.0, "HISS": 11.28, "r²SCAN": 9.22}, "in_HSE06": {"net_spin_moment_mu_B": 0, "atoms": [{"atom": "Si169", "bonds_angstrom": {"O249": 1.646, "O215": 1.651, "O230": 1.653, "Si129": 2.321}, "bond_angles_degrees": [102.3, 105.9, 106.5, 109.8, 111.3, 120.5], "iao_charge": 1.28, "iao_charge_in_the_clean_stack": 1.65}, {"atom": "Si129", "bonds_angstrom": {"C138": 2.062, "C107": 2.087, "C130": 2.099, "Si169": 2.321, "Si141": 2.495}, "iao_charge": 0.52, "iao_charge_in_the_clean_stack": 1.04}, {"atom": "Si141", "bonds_angstrom": {"C124": 1.836, "C155": 1.932, "C156": 1.957, "Si129": 2.495}, "bond_angles_degrees": [96.8, 98.6, 103.4, 109.9, 116.2, 131.9], "iao_charge": 0.6, "iao_charge_in_the_clean_stack": 1.06}, {"atom": "Si131", "bonds_angstrom": {"C133": 1.93, "C144": 1.959, "C108": 1.961}, "bond_angles_degrees": [105.6, 107.2, 107.5], "iao_charge": 0.47, "iao_charge_in_the_clean_stack": 1.06}], "distances_across_the_defect_angstrom": {"Si169–Si129": 2.32, "Si129–Si141": 2.5, "Si129–Si131": 2.8, "Si169–Si131": 3.03, "Si141–Si131": 3.05, "Si169–Si141": 3.3}, "new_bonds_angstrom": {"Si129–Si141": 2.5, "Si129–Si169": 2.32}, "largest_move_of_a_host_atom_angstrom": {"within 5 Å": 0.5, "beyond": 0.14}, "localised_orbitals": [{"eV": 2.4, "spin": "both", "filling": 1.0, "share_on_the_near_atoms": 0.76, "largest_shares": {"Si169": 0.16, "Si141": 0.15, "Si129": 0.12, "C130": 0.08}}, {"eV": 2.74, "spin": "both", "filling": 1.0, "share_on_the_near_atoms": 0.79, "largest_shares": {"Si131": 0.27, "Si129": 0.1, "Si141": 0.08, "C138": 0.07}}], "included_correction_for_periodic_images_eV": 0.42, "near_atoms_angstrom": {"Si129": [-1.24, 0.43, -0.5], "Si131": [1.54, 0.64, -0.79], "Si169": [-0.33, 0.91, 1.57], "Si141": [-0.19, -1.82, -0.26], "O230": [0.81, -0.08, 2.24], "Si180": [0.63, -1.7, 2.2], "C156": [1.39, -2.43, 0.72], "O215": [0.2, 2.48, 1.5], "C107": [-1.47, -0.02, -2.53], "C130": [-1.48, 2.49, -0.82], "C108": [1.61, 0.0, -2.64], "C138": [-3.11, 0.02, 0.26], "Si145": [0.08, 3.13, -0.01], "C155": [-1.51, -2.63, 0.9], "C133": [1.65, 2.57, -0.84], "C144": [3.17, -0.02, 0.06], "O249": [-1.57, 0.79, 2.65], "C124": [0.02, -2.59, -1.92]}}, "change of HSE06's formation energy in a cell of twice the area, eV": -0.04, "higher_forms_without_the_electronic_search": {"r²SCAN": [{"eV_higher": 0.44, "net_spin_moment_mu_B": 0, "new_bonds_angstrom": {"Si129–C155": 1.93, "Si131–Si141": 2.4, "Si153–O200": 1.66, "C155–Si169": 1.91}, "broken_bonds_angstrom": {"Si153–C155": 3.81, "C155–O200": 2.76}}, {"eV_higher": 0.92, "net_spin_moment_mu_B": 0, "new_bonds_angstrom": {"Si129–Si141": 2.46, "Si131–Si141": 2.49, "Si141–Si169": 2.44}}]}}], "to_add_to_HSE06's_formation_energies_eV": {"with C from 4H-SiC that is in equilibrium with the element Si": -0.55}, "charges_tried_and_not_held": {"r²SCAN": {"+4": "a hole lay in the stack's own filled states, wholly or in part", "+3": "a hole lay in the stack's own filled states, wholly or in part", "−3": "the charge or a change of bonds went elsewhere in the stack", "−4": "the charge or a change of bonds went elsewhere in the stack"}}, "agreement_of_the_functionals": {"formation_energies_of_one_sign": "5 of 5"}, "run_times": ["r²SCAN relaxation in our DFT code, 60 runs (264 to 265 atoms): 40 to 811 s each on 16 vCPUs (AMD EPYC, AMD EPYC 9755, Intel Xeon).", "search of the defect's forms with the learned potential PET-MAD, 2 runs (264 atoms): 516 to 519 s each on 16 vCPUs (Intel Xeon).", "r²SCAN single point with a search for lower states in our DFT code, 10 runs (264 to 265 atoms): 79 to 495 s each on 16 vCPUs (AMD EPYC, Intel Xeon).", "r²SCAN rough single points on the proposed forms in our DFT code, 4 runs (264 atoms): 68 to 168 s each on 16 vCPUs (AMD EPYC, AMD EPYC 9755, Intel Xeon).", "relaxations with a learned potential, and not DFT, 10 runs (264 atoms): 7 to 14 s each on one shared H100.", "HSE06 relaxation in our DFT code, 2 runs (264 to 265 atoms): 244 to 721 s each on 16 vCPUs (AMD EPYC).", "HSE06 single point with a search for lower states in our DFT code (265 atoms): 29 s on one H200.", "HSE06 relaxation in our DFT code, 13 runs (264 to 530 atoms): 11 to 58 s each on one H100.", "HSE06 single point with a search for lower states in our DFT code, 9 runs (264 atoms): 28 to 38 s each on one H100.", "r²SCAN relaxation in our DFT code, 4 runs (264 to 265 atoms): 10 to 21 s each on one H100.", "r²SCAN single point with a search for lower states in our DFT code (264 atoms): 14 s on one H100.", "HSE06 single point with a search for lower states in our DFT code, 5 runs (264 atoms): 486 to 1,618 s each on 32 vCPUs (AMD EPYC, Intel Xeon).", "HISS single point with a search for lower states in our DFT code, 4 runs (264 to 265 atoms): 43 to 60 s each on one H100.", "HISS single point with a search for lower states in our DFT code, 2 runs (264 atoms): 620 to 1,199 s each on 32 vCPUs (Intel Xeon).", "TASK single point with a search for lower states in our DFT code, 3 runs (264 atoms): 11 to 13 s each on one H100.", "TASK single point with a search for lower states in our DFT code, 3 runs (264 to 265 atoms): 78 to 346 s each on 16 vCPUs (AMD EPYC, Intel Xeon).", "HSE06 relaxation in our DFT code (529 atoms): 724 s on 32 vCPUs (Intel Xeon)."]}